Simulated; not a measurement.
{"formula": "Mg30NiCrO32", "space_group": "P4/mmm", "property": "orbital make-up of the electronic states", "method": {"name": "r²SCAN+U (U = 2.4 eV on Ni and 1 eV on Cr), with Löwdin's projections of the states", "program": "our DFT code", "known_error": "In our tests on eleven compounds of Cr to Ni, VASP's U, which acts on other orbitals than our DFT code's, gave the d states 1 to 9 points more of the valence edge, in one made the lowest empty state another band's, and moved the d states' centre up by up to 0.4 eV and the anion's p down by up to 0.6 in the five where those were compared, while another choice of orbitals often changes a share by 10 to 60% of itself."}, "notes": ["Our DFT code projects the states on free atoms' orbitals, made orthogonal by Löwdin's method, and our own script averages over energy, so counts and shares are approximate.", "A shell's centre is the mean energy of the middle 80% of its filled states, over all its element's atoms, and its marks are the means around their 10% and 90% points. Its count includes its share of the bonds, so a formally empty shell has one too.", "What a shell has below the lowest energy that is counted, as in the 2s bands of N, O and F, is left out, so its count can be short.", "Energies are from the valence-band top, and states are counted down to −12 eV. A shell may have gaps between its marks, so its centre is a mean and needn't be a level. Weight in a distant band can pull a mark far out, and the centre too.", "The U lowers the filled states of the shell that it acts on and raises the empty ones, so these figures depend on its size.", "The shares of the highest filled and the lowest empty state are means over any states that are degenerate with them. Those within 0.3 eV can differ, since a flatter band nearby can outweigh that state.", "The rest of the states lies in shells that aren't named, such as most elements' outer s, or in no orbital, as between the atoms. Most metals' empty p shells aren't projected on, so their neighbours' counts and shares take in part of that weight.", "The remaining notes are on the crystal's structure and ground state.", "In our tests on oxides, the gap in r²SCAN with a U missed measured ones by 0.5 eV on average, and was about as often too wide as too narrow.", "r²SCAN+U can choose the wrong magnetic order, or give one to a crystal that really has none."], "caution": "The crystal's structure or ground state is in some doubt; see the notes after the results.", "values": {"filled_shells": {"Ni 3d": {"electrons_per_atom": 8.2, "centre_eV": -5.98, "lower_mark_eV": -8.4, "upper_mark_eV": -4.1}, "Cr 3d": {"electrons_per_atom": 4.5, "centre_eV": -2.77, "lower_mark_eV": -6.9, "upper_mark_eV": -0.2}, "O 2p": {"electrons_per_atom": 5.5, "centre_eV": -5.73, "lower_mark_eV": -7.7, "upper_mark_eV": -4.4}}, "shares_within_0.3_eV_of_the_valence_band_top_percent": {"Cr 3d": 71, "O 2p": 22, "the rest": 7}, "shares_within_0.3_eV_of_the_conduction_band_bottom_percent": {"Ni 3d": 83, "O 2p": 12, "the rest": 4}, "shares_of_the_highest_filled_state_percent": {"Cr 3d": 71, "O 2p": 23, "the rest": 6}, "shares_of_the_lowest_empty_state_percent": {"Ni 3d": 83, "O 2p": 12, "the rest": 5}, "other_spins_edge_below_the_valence_band_top_eV": 3.87, "other_spins_edge_above_the_conduction_band_bottom_eV": 0.7, "top_and_bottom_have_opposite_spins": true}, "structure": {"cell": {"a": 8.396, "c": 8.473}, "sites": [["Mg", "1a", 0, 0, 0], ["Mg", "1c", 0.5, 0.5, 0], ["Mg", "2e", 0, 0.5, 0.5], ["Mg", "2f", 0, 0.5, 0], ["Mg", "4j", 0.2498, 0.2498, 0], ["Mg", "4k", 0.249, 0.249, 0.5], ["Mg", "8s", 0.2497, 0, 0.2504], ["Mg", "8t", 0.2507, 0.5, 0.248], ["Ni", "1b", 0, 0, 0.5], ["Cr", "1d", 0.5, 0.5, 0.5], ["O", "2g", 0, 0, 0.2493], ["O", "2h", 0.5, 0.5, 0.2346], ["O", "4i", 0, 0.5, 0.2511], ["O", "4l", 0.2494, 0, 0], ["O", "4m", 0.2513, 0, 0.5], ["O", "4n", 0.2471, 0.5, 0], ["O", "4o", 0.2498, 0.5, 0.5], ["O", "8r", 0.2499, 0.2499, 0.2507]], "relaxed_in": "r²SCAN+U (U = 2.4 eV on Ni and 1 eV on Cr)", "starting_structure": "a calculated one from the Materials Project"}, "ground_state": {"method": "r²SCAN+U", "program": "our DFT code", "energy_above_hull_meV_per_atom": 31, "magnetic_order": "ferromagnetic", "kind_of_order_is_decided_in_this_method": false}, "notes_on_the_results": {"notes": ["The remaining notes are on the crystal's structure and ground state.", "The lowest calculated mixture of competing phases rests on the fitted energy of Ni, with which that metal's compounds are usually off by 0.1 eV for each of its atoms, and seldom by over 0.3. Alloys and other metal-rich compounds of Ni are left out in r²SCAN+U, and one of them might lower the mixture.", "The magnetic order is undecided, since the lowest states are too close to rank with confidence.", "The electrons with a U may settle in several states, and this is the lowest that a search found in this cell."]}, "run_times": {"this_property": ["Our DFT code, r²SCAN+U single point with density of states (64 atoms, 4×4×4 k-mesh, 7×7×7 k-mesh for the density of states, spin-polarised): 5.5 min on 16 vCPUs (Intel Xeon)."]}}